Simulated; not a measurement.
{"property": "core-level binding energies and their shifts (XPS)", "surface": "hydroxylated α-Al₂O₃(0001), with 15.3 bridging OH per nm²", "species": "What this step leaves on the surface.", "step": "Later ligand exchange, on hydroxylated α-Al₂O₃(0001), with 15.3 bridging OH per nm²: first MoF₆ binds at O–H and loses F as HF; and in this step the grafted group loses F as HF to another O–H", "equation": "O–H* + O–MoF₅* → (O)₂MoF₄* + HF", "notation": "A star marks what is bound to the surface. The atoms before a grafted atom count the surface's hydrogens that its ligands have taken, and it may be bonded to more.", "molecules": ["MoF₆, molybdenum hexafluoride", "HF, hydrogen fluoride"], "structure_from": "r²SCAN+rVV10 in our DFT code relaxed it, after a search with a learned potential. Nothing here shows that the step occurs, and the product may have lower forms.", "series": ["Core levels after a step on several surfaces: first MoF₆ binds at X–H and loses F as HF; and in this step the grafted group loses F as HF to another X–H, changing the surface", "Core levels after a step on hydroxylated α-Al₂O₃(0001), with 15.3 bridging OH per nm²: first MF₆ binds at O–H and loses F as HF; and in this step the grafted group loses F as HF to another O–H, changing the central atom M", "Core levels after a step on hydroxylated α-Al₂O₃(0001), with 15.3 bridging OH per nm²: MoF₆ loses one F after another, the first as it arrives from the gas, changing the number of ligands already lost"], "slab": "The slab was cut from the bulk crystal, with 4 Al–O₃–Al layers, of which the lowest is held. Each outer Al was replaced by three H. Its back is bare and relaxed. Here its cell has 49 Al, 84 O, 19 H, Mo and 4 F in all, on 1.37 nm², which makes 0.73 of the added species per nm².", "definition": "A binding energy is the energy that takes one electron out of that atom's core shell, with the other electrons relaxed and the nuclei held, as in the main line of an X-ray photoelectron spectrum (XPS). It counts from the clean face's vacuum level, with the substrate's own lines held where they are on the clean face, as spectra are aligned in practice. A measured spectrum counts from the sample's Fermi level, and so lies several eV lower, so it's the distances between the lines here, the substrate's included, that compare with one. A shift is this line less the other, so that a positive one is a higher binding energy. Its initial-state part is the change in the depth of the shell's Kohn–Sham level without a hole, and its final-state part is the rest, which is negative where the hole is better screened. Satellites, multiplets and vibrations are left out.", "method": "Plane-wave PAW DFT in VASP 6.6.1, in r²SCAN, HSE06 and PBEsol, all on that one structure, with a cutoff of 450 eV, real-space projectors, Gaussian smearing of 0.05 eV, the Γ point, and the Coulomb kernel cut off across the vacuum. The PAW files are Al_GW, O, H, Mo_sv and F. Each energy is the difference of two self-consistent total energies, with and without the hole (ΔSCF). The hole is spherical and has no spin, and the rest of the core is frozen. The runs have no spin. The electron leaves the slab. Our own classical correction turns the thin slab, with a hole in every cell, into a thick solid with one hole. It treats the hole as a charge in a layered dielectric (after Komsa and Pasquarello, Phys. Rev. Lett. 110, 095505, 2013), whose permittivity is the slab's own answer to a field in r²SCAN. With a hole the bands' fillings are held, with few or no empty bands, so VASP's warnings of too few bands and of their order are expected. The energy is minimised until a step gains under 3 meV, or for at most 16 steps (twice, if those still gain over 30), in PBEsol from the ground state's orbitals, and then in each other functional from the last one's. That aims at the state which grows out of the ground state, though where the hole pulls an empty level down, electrons can drift into it. Charges are Bader's, from critic2, and count the hole's own. They're only a rough guide to a shift, since a hole makes its atom's basin swell, and the border between two atoms of one element moves easily. So a species' gain of Bader electrons overstates what the hole draws from the slab, most of all where its atom is bonded to the surface. A bond here is a distance within about 0.4 Å of the sum of two covalent radii.", "scale": "", "known_errors": "Our lab check was on OH, water and small molecules on oxides, half of them on TiO₂. r²SCAN missed 14 measured shifts between two lines of one element in one sample by 0.30 eV on average, or 11% of their mean size (HSE06 by 0.31 eV and PBEsol by 0.29 eV), and by 1.1 at most, and had the right sign in 14 of the 14 of 0.2 eV or more. It missed 4 distances between lines of unlike elements by 0.34 eV on average, or 0.16% (HSE06 by 0.26 eV and PBEsol by 0.53 eV), and by 0.5 at most. That met our own marks. It had no case like this one, with such a species on this sort of substrate, so these values' errors may be larger. A transition metal's own line in a compound is less sure: r²SCAN missed 6 measured shifts of Ti, Cr, Fe and Co between gases by 0.45 eV on average, or 18% (HSE06 by 0.30 eV). The scale of Mo and Al is set in a metallic crystal, and carries over to other materials less well. On such scales r²SCAN's binding energies of gases were off from measurements by -0.1 to +0.1 eV for Sn, -1.2 to -0.3 eV for Ti, -1.1 to -0.3 eV for Cr, +0.3 to +0.4 eV for Fe and +0.2 to +0.9 eV for Co (at most 0.3%), and no other element was tested. A distance between such a line and another element's has that error too, and shifts between like compounds should be surer. On the molecules by which we chose the PAW files, r²SCAN's shifts differed on average from those of all-electron PySCF, whose whole core relaxes, by 0.17 eV for Mo (3%; 4 molecules; 0.04 eV in the final-state part alone), 0.03 eV for F (3%; 8 molecules; 0.01 eV in the final-state part alone), 0.03 eV for O (2%; 8 molecules; 0.05 eV in the final-state part alone) and 0.15 eV for Al (6%; 6 molecules; 0.09 eV in the final-state part alone). In tests on a few insulators and semiconductors, a line moved by 0.03 eV on average and 0.16 at most with the holes twice as far apart, at the same coverage (21 holes, in PBEsol); by 0.03 eV on average and 0.10 at most with a thicker slab (9 holes, in PBEsol); by 0.01 eV on average and 0.08 at most with a finer k-mesh (15 holes, in PBEsol); by 0.03 eV on average and 0.13 at most with a cutoff of 600 eV and exact projectors (9 holes, in r²SCAN). Between our thin slabs of one compound, the distance of the substrate's own lines from each other varies by up to about 0.4 eV (0.7 in SrTiO₃). No shift of a surface species from a free molecule was checked against measurements, and such a one also has the error of the face's vacuum level. The lines are for this coverage, and include the field of the species in the other cells. In three PBEsol tests outside metals, a quarter of the coverage moved a line by 0.14 to 0.37 eV, or 14 to 27% of the species' change to the vacuum level. A line also depends on its structure: bonds 0.02 Å shorter moved one molecule's Hf 4f by 0.22 eV.", "substrate": {"about": "Its own lines are of a hole on one atom near the clean slab's middle, which is only 4 Å under its outermost atoms, moved by their initial-state shifts to the mean of that element's atoms there.", "binding_energy_eV": {"Al 2p3/2": {"r²SCAN": 77.52, "HSE06": 77.42, "PBEsol": 77.28}, "O 1s": {"r²SCAN": 534.24, "HSE06": 534.16, "PBEsol": 534.34}}, "standard_deviation_of_those_atoms'_levels_in_r²SCAN_eV": {"Al": 0.13, "O": 0.04}, "electronic_permittivity_in_the_slab's_middle_in_r²SCAN": 3.2, "change_of_the_vacuum_level_from_the_clean_face's_in_r²SCAN_eV": 1.42}, "lines": [{"line": "Mo 3d5/2", "atom": "Mo1", "which_is": "Mo in F4Mo, bonded to 4 F, and to 3 O of the surface", "atoms_like_it_with_itself": 1, "bond_lengths_ang": {"F": [1.87, 1.9, 1.94, 1.94], "surface O": [1.85, 1.85, 2.32]}, "height_over_the_clean_face's_outermost_heavy_atom_ang": 1.2, "rerun": "So r²SCAN and HSE06 were run again from r²SCAN's own ground state, which stops sooner, with less of that transfer, and those are the values here. Where a transfer is real, the first value may be the better one. PBEsol's correction for the images takes the new dipole too. At first r²SCAN gave 237.72 eV.", "doubt": "Its energy was slow to settle, probably as electrons drifted into a level that the hole pulls down. So every functional's value may include some or all of that transfer, and a measured line may be split, or lie higher. The functionals differ by over 1 eV, which is far more than usual.", "binding_energy_eV": {"r²SCAN": 237.82, "HSE06": 238.86, "PBEsol": 237.17}, "shifts": [{"from": "free MoF6's Mo bonded to 6 F", "eV": {"r²SCAN": -5.85, "HSE06": -5.97, "PBEsol": -5.74}, "initial-state_part_in_r²SCAN_eV": -3.61, "final-state_part_in_r²SCAN_eV": -2.24}], "in_r²SCAN": {"bader_charge_without_and_with_the_hole_e": [3.01, 2.69], "species'_gain_of_bader_electrons_with_the_hole": 0.87, "correction_for_the_hole's_images_already_included_eV": 2.17}}, {"line": "F 1s", "atom": "F2", "which_is": "F in F4Mo, bonded to Mo", "atoms_like_it_with_itself": 4, "bond_lengths_ang": {"Mo": [1.94]}, "hydrogen_bonds": ["accepted from O, 1.80 Å from the H"], "height_over_the_clean_face's_outermost_heavy_atom_ang": 2.1, "binding_energy_eV": {"r²SCAN": 688.23, "HSE06": 688.24, "PBEsol": 688.23}, "shifts": [{"from": "free MoF6's F bonded to Mo", "eV": {"r²SCAN": -4.91, "HSE06": -4.97, "PBEsol": -4.86}, "initial-state_part_in_r²SCAN_eV": -3.81, "final-state_part_in_r²SCAN_eV": -1.1}], "in_r²SCAN": {"bader_charge_without_and_with_the_hole_e": [-0.65, 0.01], "species'_gain_of_bader_electrons_with_the_hole": 0.36, "range_of_the_like_atoms'_initial-state_shifts_from_this_one_eV": [-0.05, 0.36], "correction_for_the_hole's_images_already_included_eV": 2.34}}, {"line": "O 1s", "atom": "O3", "which_is": "surface O bonded to H and 2 Al, and to Mo of the species", "atoms_like_it_with_itself": 1, "bond_lengths_ang": {"H": [0.96], "Al": [1.84, 1.98], "species Mo": [2.32]}, "height_over_the_clean_face's_outermost_heavy_atom_ang": 0.0, "binding_energy_eV": {"r²SCAN": 536.35, "HSE06": 536.34, "PBEsol": 536.33}, "shifts": [{"from": "the substrate's own line", "eV": {"r²SCAN": 2.11, "HSE06": 2.18, "PBEsol": 1.99}, "initial-state_part_in_r²SCAN_eV": 1.67, "final-state_part_in_r²SCAN_eV": 0.44}], "in_r²SCAN": {"bader_charge_without_and_with_the_hole_e": [-1.43, -0.91], "correction_for_the_hole's_images_already_included_eV": 2.18}}, {"line": "O 1s", "atom": "O4", "which_is": "surface O bonded to 2 Al, and to Mo of the species", "atoms_like_it_with_itself": 2, "bond_lengths_ang": {"Al": [1.86, 1.96], "species Mo": [1.85]}, "height_over_the_clean_face's_outermost_heavy_atom_ang": -0.1, "binding_energy_eV": {"r²SCAN": 534.7, "HSE06": 534.73, "PBEsol": 534.76}, "shifts": [{"from": "the substrate's own line", "eV": {"r²SCAN": 0.46, "HSE06": 0.58, "PBEsol": 0.42}, "initial-state_part_in_r²SCAN_eV": 1.06, "final-state_part_in_r²SCAN_eV": -0.6}], "in_r²SCAN": {"bader_charge_without_and_with_the_hole_e": [-1.24, -0.8], "correction_for_the_hole's_images_already_included_eV": 2.2}}], "agreement_of_the_functionals": {"shifts_whose_sign_they_agree_on": 4, "shifts_whose_sign_they_disagree_on": 0, "their_mean_span": "0.17 eV, or 5% of the shifts' mean size"}, "clean_face's_top_atoms'_binding_energies_in_r²SCAN_eV": ["O bonded to H and 2 Al, 0.0 Å deep: 535.89", "O bonded to 4 Al, 2.2 Å deep: 534.48"], "structure": {"about": "In Å, with z along the outward normal. The atoms with lines are numbered, and the rest of the species and the slab's nearest atoms follow.", "cell_ang": [[12.576, 0.0, 0.0], [-6.288, 10.891, 0.0], [0.0, 0.0, 19.0]], "atoms": ["Mo1 0.00 0.00 0.00", "F2 -1.44 1.02 0.83", "O3 0.39 -1.94 -1.21", "O4 1.26 0.31 -1.31", "F 1.42 -0.96 0.89", "F 0.83 1.41 0.90", "F -0.89 -1.38 0.96", "H 0.71 -2.67 -0.66", "H -2.64 1.58 -0.39", "Al -1.13 -1.75 -2.22", "O -1.32 -0.18 -1.28", "Al 2.51 1.43 -2.12", "H 2.66 -1.55 -0.39", "Al 1.62 -1.17 -2.55", "H -0.31 2.81 -0.36", "H -1.91 -2.94 -0.36", "H 0.26 -4.42 -1.22", "O 0.03 -0.77 -3.43", "O 2.96 -1.67 -1.30", "O 2.78 -0.03 -3.41", "O 1.13 1.89 -3.40", "O -3.05 1.81 -1.24", "O -2.21 -2.83 -1.26", "O -0.44 2.53 -1.27", "O -0.80 -3.16 -3.39", "O 2.10 2.95 -1.26", "O 2.01 -2.79 -3.38", "O 4.03 0.98 -1.27", "H 4.21 0.04 -1.16", "O 2.21 -4.32 -1.22", "H -3.85 -0.31 -0.38"]}, "run_times": ["the ground state of a slab in VASP, in PBEsol and then r²SCAN and then HSE06, with its answer to a field (157 atoms): 1,061 s on 16 vCPUs (Intel Xeon).", "a core hole of a slab in VASP, in PBEsol and then r²SCAN and then HSE06, 4 runs (157 atoms): 867 to 1,805 s each on 16 vCPUs (AMD EPYC, Intel Xeon).", "a core hole of a slab in VASP, in r²SCAN and then HSE06 (157 atoms): 1,404 s on 16 vCPUs (Intel Xeon)."]}